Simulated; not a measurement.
{"formula": "YMnCoB2", "space_group": "I-4m2", "property": "relaxed structure and formation energy", "method": {"name": "r²SCAN", "program": "dft", "known_error": "On magnetic metals in our tests, it missed measured formation enthalpies by 0.08 eV per atom and volumes by 2% on average. Its competing phases and elements may have used any of our builds. Put on one zero, their energies agreed within 0.13 meV per atom in nine of ten, but about one magnetic run in fifty ended in another state."}, "notes": ["A learned potential took the relaxation's first steps, and DFT finished it. No distortion of lower symmetry was looked for, except any that an order of spins or orbitals brings, so the crystal may be unstable against one.", "The hull is built from a list of measured and predicted phases of these elements, in the same method. Most of those were relaxed by a learned potential and then loosely by DFT, which in a few left the potential's cell as it was.", "In our tests the cohesive energies of 22 transition metals missed by 0.4 eV per atom on average, and a compound carries its elements' errors in proportion.", "The states at the Fermi level are averaged over about 0.1 eV.", "Our list of phases has no other structure of this formula, so none was compared.", "r²SCAN puts the magnetic metals Cr, Fe and Co too low in energy beside many of their compounds, so one that has been made can seem unstable, most of all where that element is among its competing phases. In our tests, the formation energies of CoSb, Co₂P, Zr₂Co, HfCo₂, FeGe, FeSi and Cr₃Si lay about 0.1 to 0.2 eV per atom above measured ones, but those of Pt's alloys with Cr or Fe (CrPt₃, FePt, FePt₃ and Fe₃Pt) lay about as far below.", "r²SCAN can give a metal moments that are too large, or that the real one lacks, and can choose the wrong order."], "values": {"formation_energy_eV_per_atom": -0.432, "energy_above_hull_meV_per_atom": 61, "cohesive_energy_eV_per_atom": 5.32, "band_gap_eV": 0.0, "states_at_fermi_level_per_eV_per_atom": 0.35, "unenhanced_sommerfeld_coefficient_mJ_per_K2_per_mol_of_atoms": 0.82, "density_g_per_cm3": 6.14, "volume_Å3_per_atom": 12.14, "magnetic_order": "ferromagnetic", "kind_of_order_is_decided_in_this_method": true, "net_moment_μB_per_formula_unit": 2.18, "dimensions_of_bonding": 3, "is_polar": false, "nearest_neighbours_Å": {"Co–B": 2.05, "Mn–B": 2.05, "Y–B": 2.86}, "neighbours": {"Y": "8 B at 2.86 Å, 4 Mn at 3.00 Å, 4 Co at 3.00 Å and 4 Y at 3.53 Å [distorted YB₈ cube; 2 more B at 3.48 Å]", "Mn": "4 B at 2.05 Å, 4 Co at 2.50 Å and 4 Y at 3.00 Å [MnB₄ tetrahedron, angles 105 to 119°]", "Co": "4 B at 2.05 Å, 4 Mn at 2.50 Å and 4 Y at 3.00 Å [CoB₄ tetrahedron, angles 105 to 119°]", "B": "2 Mn at 2.05 Å, 2 Co at 2.05 Å and 4 Y at 2.86 Å"}, "shortest_distances_of_other_pairs_Å": {"Mn–Mn": 3.53, "Co–Co": 3.53}, "lowest_mixture_of_other_formulas": [{"formula": "YCoB", "space_group": "P4/nmm", "share_of_atoms": 0.4, "formation_energy_eV_per_atom": -0.463, "structure_is_from": "Alexandria"}, {"formula": "YMnB4", "space_group": "Pbam", "share_of_atoms": 0.4, "formation_energy_eV_per_atom": -0.656, "structure_is_from": "the Materials Project"}, {"formula": "Mn2Co", "space_group": "I4/mmm", "share_of_atoms": 0.2, "formation_energy_eV_per_atom": -0.227, "structure_is_from": "our own calculations"}], "energy_above_that_mixture_meV_per_atom": 61}, "structure": {"cell": {"a": 3.535, "c": 9.718}, "sites": [["Y", "2a", 0, 0, 0], ["Mn", "2c", 0, 0.5, 0.25], ["Co", "2d", 0, 0.5, 0.75], ["B", "4e", 0, 0, 0.3578]], "relaxed_in": "r²SCAN", "before_relaxation": {"source": "a calculated one from the Alexandria database", "space_group": "I-4m2", "cell": {"a": 3.558, "c": 9.619}, "sites": [["Y", "2a", 0, 0, 0], ["Mn", "2c", 0, 0.5, 0.25], ["Co", "2d", 0, 0.5, 0.75], ["B", "4e", 0, 0, 0.3569]]}}, "notes_on_the_results": {"notes": ["The formation energy is relative to hcp Y (ferromagnetic in r²SCAN, unlike the real metal; the moments lower that metal by about 40 meV per Y atom), antiferromagnetic δ-Mn (lower in r²SCAN than its usual form), ferromagnetic fcc Co (lower in r²SCAN than its usual form) and α-rhombohedral B."]}, "run_times": {"relaxation_and_ground_state": ["The learned potential PET-OMat, first guess at the structure, which DFT may not use (5 atoms): 11 s on 4 vCPUs (AMD EPYC).", "r²SCAN single point, 16 runs: from 6 s (5 atoms, 147 k-points, spin-polarised) to 43 s (10 atoms, 400 k-points, spin-polarised, light settings) on 4 vCPUs (AMD EPYC), summing to 5.5 min.", "r²SCAN single point, 8 runs (spin-polarised): from 13 s (10 atoms, 400 k-points, light settings) to 29 s (20 atoms, 392 k-points) on 16 vCPUs (AMD EPYC), summing to 2.6 min.", "r²SCAN relaxation, 5 runs (spin-polarised): from 15 s (5 atoms, 1,600 k-points, 4 steps) to 44 s (20 atoms, 392 k-points, 5 steps) on 16 vCPUs (AMD EPYC), summing to 2.1 min.", "r²SCAN single point with band energies (5 atoms, 1,568 k-points, bands at 348 k-points, spin-polarised): 10 s on 16 vCPUs (AMD EPYC).", "Together these used 1.7 vCPU-hours."]}}